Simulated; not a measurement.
{"formula": "ScHf3Ni12", "space_group": "P4/mmm", "property": "electric field gradients and quadrupole couplings", "method": {"name": "r²SCAN", "program": "dft", "known_error": "In our tests on 74 crystals, 83 quadrupole couplings of various elements lay typically 10% from the measured ones, and within 25% four times in five, though small ones can be far off."}, "notes": ["Spin–orbit coupling is left out, which can move the gradients at and beside Hf. In our tests it moved some heavy elements' by next to nothing, and Bi's in Bi₂Se₃ by over half."], "caution": "Some of these results are doubtful; see the notes after them.", "structure": {"cell": {"a": 3.684, "c": 14.763}, "sites": [["Sc", "1a", 0, 0, 0], ["Hf", "1b", 0, 0, 0.5], ["Hf", "2g", 0, 0, 0.2477], ["Ni", "1c", 0.5, 0.5, 0], ["Ni", "1d", 0.5, 0.5, 0.5], ["Ni", "2h", 0.5, 0.5, 0.251], ["Ni", "4i", 0, 0.5, 0.1251], ["Ni", "4i", 0, 0.5, 0.375]], "relaxed_in": "r²SCAN", "starting_structure": "a calculated one from the Alexandria database"}, "values": {"sites": null}, "ground_state": {"method": "r²SCAN", "program": "dft", "energy_above_hull_meV_per_atom": 16, "magnetic_order": "none"}, "notes_on_the_results": {"notes": ["The gradients are for atoms at rest. Vzz is the tensor's principal value of largest size, in 10²¹ V/m², and η its asymmetry. C_Q is the size of eQVzz/h, for ⁴⁵Sc, which has spin 7/2 and Q = −220 mb (Stone, IAEA, INDC(NDS)-0833, 2021). A site's number counts its element's sites in the structure's order. None is given as a value, since a gradient at Sc didn't settle.", "The gradient at Sc didn't settle, since its Vzz of about −0.04 changes by 0.04 on a coarser mesh of k-points.", "Vzz at other sites: Hf1 +0.66, Hf2 −0.17, Ni1 −2.97, Ni2 −3.85, Ni3 −3.74, Ni4 −3.45, Ni5 −3.60. Vzz at Hf2 is unsure, since it changes much with the k-points.", "At another element's site that isn't called unsure, a coarser mesh of k-points may change the gradient by up to a quarter, or by 0.04 × 10²¹ V/m² where it is small."]}, "run_times": {"this_property": ["r²SCAN single point with electric field gradients (16 atoms, 864 k-points): 21 s on 16 vCPUs (AMD EPYC).", "r²SCAN single point with electric field gradients (16 atoms, 484 k-points): 49 s on 4 vCPUs (AMD EPYC).", "Together these used 8.9 vCPU-minutes."]}}